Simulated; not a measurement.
{"formula": "Ag2MgScF7", "space_group": "Imm2", "property": "Raman spectrum", "method": {"name": "harmonic modes at Γ, from force constants, Born charges and Raman tensors by perturbation theory in r²SCAN, with Placzek's formula for a powder's areas at 532 nm and 300 K, off resonance", "program": "The DFT code, with our own scripts for the modes, their symmetries and their areas", "known_error": "In our tests on 40 insulators, half of 110 measured Raman lines were met within 1.4%, and nine in ten within 7%; the line of largest area was the one that is measured strongest in 8 of 10 crystals (whose spectra we took from memory), and no efficiency was set against a measured one."}, "notes": ["Strongest means of largest area. Widths aren't calculated, and a narrow line may stand taller.", "Only a few kinds of bond are examined in naming a mode's motion, so it may also stretch others.", "Stability away from Γ wasn't calculated.", "The remaining notes are on the crystal's structure and ground state.", "r²SCAN puts Cu's and Ag's filled d levels too high, so such a compound's gap is typically 1 to 2 eV too narrow, and can close."], "caution": "Some of these results are doubtful; see the notes after them.", "values": {"lines_allowed_by_symmetry": 63, "strongest_line_cm-1": 550, "strongest_line_percent_of_area": 16, "strongest_line_efficiency_1e-9_per_cm_per_sr": 8.1, "total_efficiency_1e-9_per_cm_per_sr": 52, "lines": [{"frequency_cm-1": 19, "symmetry": "B2", "area_percent_of_strongest": null, "kinetic_energy_and_motion": "Ag 83%"}, {"frequency_cm-1": 24, "symmetry": "B1", "area_percent_of_strongest": null, "kinetic_energy_and_motion": "Ag 96%"}, {"frequency_cm-1": 24, "symmetry": "A1", "area_percent_of_strongest": null, "kinetic_energy_and_motion": "Ag 96%"}, {"frequency_cm-1": 28, "symmetry": "A2", "area_percent_of_strongest": null, "kinetic_energy_and_motion": "F 95%"}, {"frequency_cm-1": 46, "symmetry": "A1", "area_percent_of_strongest": null, "kinetic_energy_and_motion": "Ag 79%, F 15%"}, {"frequency_cm-1": 54, "symmetry": "A2", "area_percent_of_strongest": 3, "kinetic_energy_and_motion": "Ag 73%, F 19%"}, {"frequency_cm-1": 59, "symmetry": "B2", "area_percent_of_strongest": "<1", "kinetic_energy_and_motion": "Ag 63%, F 19%, Sc 17%"}, {"frequency_cm-1": 62, "symmetry": "B1", "area_percent_of_strongest": "<1", "kinetic_energy_and_motion": "Ag 86%"}, {"frequency_cm-1": 63, "symmetry": "A2", "area_percent_of_strongest": "<1", "kinetic_energy_and_motion": "Ag 94%"}, {"frequency_cm-1": 64, "symmetry": "A1", "area_percent_of_strongest": 5, "kinetic_energy_and_motion": "Ag 78%, F 16%"}, {"frequency_cm-1": 71, "symmetry": "B2", "area_percent_of_strongest": 7, "kinetic_energy_and_motion": "Ag 46%, F 40%"}, {"frequency_cm-1": 87, "symmetry": "B2", "area_percent_of_strongest": 85, "kinetic_energy_and_motion": "F 95%"}, {"frequency_cm-1": 98, "symmetry": "A1", "area_percent_of_strongest": 2, "kinetic_energy_and_motion": "Ag 43%, F 40%"}, {"frequency_cm-1": 108, "symmetry": "B1", "area_percent_of_strongest": "<1", "kinetic_energy_and_motion": "F 51%, Ag 34%"}, {"frequency_cm-1": 114, "symmetry": "B1", "area_percent_of_strongest": "<1", "kinetic_energy_and_motion": "F 64%, Ag 20%"}, {"frequency_cm-1": 127, "symmetry": "B2", "area_percent_of_strongest": 24, "kinetic_energy_and_motion": "F 98%"}, {"frequency_cm-1": 130, "symmetry": "B2", "area_percent_of_strongest": "<1", "kinetic_energy_and_motion": "F 78%, Ag 18%"}, {"frequency_cm-1": 141, "symmetry": "A1", "area_percent_of_strongest": 3, "kinetic_energy_and_motion": "F 73%, Ag 20%"}, {"frequency_cm-1": 145, "symmetry": "A2", "area_percent_of_strongest": 6, "kinetic_energy_and_motion": "F 54%, Sc 24%, Ag 17%"}, {"frequency_cm-1": 153, "symmetry": "A2", "area_percent_of_strongest": 11, "kinetic_energy_and_motion": "F 96%"}, {"frequency_cm-1": 156, "symmetry": "B1", "area_percent_of_strongest": "<1", "kinetic_energy_and_motion": "F 99%"}, {"frequency_cm-1": 157, "symmetry": "A1", "area_percent_of_strongest": 14, "kinetic_energy_and_motion": "F 85%"}, {"frequency_cm-1": 159, "symmetry": "A2", "area_percent_of_strongest": 29, "kinetic_energy_and_motion": "F 92%"}, {"frequency_cm-1": 161, "symmetry": "A1", "area_percent_of_strongest": 6, "kinetic_energy_and_motion": "F 55%, Sc 30%"}, {"frequency_cm-1": 174, "symmetry": "A1", "area_percent_of_strongest": 57, "kinetic_energy_and_motion": "F 100%"}, {"frequency_cm-1": 177, "symmetry": "B2", "area_percent_of_strongest": 1, "kinetic_energy_and_motion": "F 54%, Sc 35%"}, {"frequency_cm-1": 181, "symmetry": "B2", "area_percent_of_strongest": 2, "kinetic_energy_and_motion": "F 82%"}, {"frequency_cm-1": 185, "symmetry": "A2", "area_percent_of_strongest": 1, "kinetic_energy_and_motion": "F 91%"}, {"frequency_cm-1": 189, "symmetry": "B1", "area_percent_of_strongest": 3, "kinetic_energy_and_motion": "F 86%"}, {"frequency_cm-1": 195, "symmetry": "B2", "area_percent_of_strongest": 10, "kinetic_energy_and_motion": "F 99%"}, {"frequency_cm-1": 195, "symmetry": "B1", "area_percent_of_strongest": 1, "kinetic_energy_and_motion": "F 92%"}, {"frequency_cm-1": 202, "symmetry": "A2", "area_percent_of_strongest": 9, "kinetic_energy_and_motion": "F 97%"}, {"frequency_cm-1": 209, "symmetry": "A1", "area_percent_of_strongest": "<1", "kinetic_energy_and_motion": "F 68%, Sc 22%"}, {"frequency_cm-1": 217, "symmetry": "B1", "area_percent_of_strongest": "<1", "kinetic_energy_and_motion": "F 45%, Sc 27%, Mg 27%"}, {"frequency_cm-1": 219, "symmetry": "A2", "area_percent_of_strongest": "<1", "kinetic_energy_and_motion": "F 67%, Mg 21%"}, {"frequency_cm-1": 234, "symmetry": "B2", "area_percent_of_strongest": "<1", "kinetic_energy_and_motion": "F 94%"}, {"frequency_cm-1": 234, "symmetry": "B1", "area_percent_of_strongest": "<1", "kinetic_energy_and_motion": "F 66%, Mg 32%"}, {"frequency_cm-1": 250, "symmetry": "A1", "area_percent_of_strongest": 2, "kinetic_energy_and_motion": "F 75%"}, {"frequency_cm-1": 259, "symmetry": "B2", "area_percent_of_strongest": "<1", "kinetic_energy_and_motion": "F 63%, Sc 25%"}, {"frequency_cm-1": 269, "symmetry": "A1", "area_percent_of_strongest": 3, "kinetic_energy_and_motion": "F 95%"}, {"frequency_cm-1": 278, "symmetry": "B1", "area_percent_of_strongest": 40, "kinetic_energy_and_motion": "F 100%"}, {"frequency_cm-1": 280, "symmetry": "A1", "area_percent_of_strongest": 38, "kinetic_energy_and_motion": "F 96%"}, {"frequency_cm-1": 298, "symmetry": "B2", "area_percent_of_strongest": 2, "kinetic_energy_and_motion": "F 100%"}, {"frequency_cm-1": 301, "symmetry": "A1", "area_percent_of_strongest": 40, "kinetic_energy_and_motion": "F 100%"}, {"frequency_cm-1": 380, "symmetry": "B2", "area_percent_of_strongest": 36, "kinetic_energy_and_motion": "F 100%; stretches Sc–F"}, {"frequency_cm-1": 397, "symmetry": "A1", "area_percent_of_strongest": 57, "kinetic_energy_and_motion": "F 100%; stretches Sc–F"}, {"frequency_cm-1": 403, "symmetry": "B1", "area_percent_of_strongest": 3, "kinetic_energy_and_motion": "F 100%; stretches Mg–F"}, {"frequency_cm-1": 406, "symmetry": "B2", "area_percent_of_strongest": "<1", "kinetic_energy_and_motion": "Mg 61%, Sc 20%, F 19%; stretches Mg–F"}, {"frequency_cm-1": 413, "symmetry": "B2", "area_percent_of_strongest": "<1", "kinetic_energy_and_motion": "F 46%, Sc 40%; stretches Sc–F"}, {"frequency_cm-1": 416, "symmetry": "A1", "area_percent_of_strongest": 1, "kinetic_energy_and_motion": "F 48%, Sc 39%; stretches Sc–F"}, {"frequency_cm-1": 418, "symmetry": "A1", "area_percent_of_strongest": 1, "kinetic_energy_and_motion": "Mg 61%, F 23%, Sc 16%; stretches Mg–F"}, {"frequency_cm-1": 420, "symmetry": "B1", "area_percent_of_strongest": "<1", "kinetic_energy_and_motion": "Mg 62%, Sc 21%, F 17%; stretches Mg–F"}, {"frequency_cm-1": 424, "symmetry": "A2", "area_percent_of_strongest": "<1", "kinetic_energy_and_motion": "Mg 60%, Sc 22%, F 18%; stretches Mg–F"}, {"frequency_cm-1": 429, "symmetry": "A2", "area_percent_of_strongest": 30, "kinetic_energy_and_motion": "F 99%; stretches Sc–F and Mg–F"}, {"frequency_cm-1": 444, "symmetry": "A1", "area_percent_of_strongest": "<1", "kinetic_energy_and_motion": "Mg 89%; stretches Mg–F"}, {"frequency_cm-1": 493, "symmetry": "B2", "area_percent_of_strongest": "<1", "kinetic_energy_and_motion": "F 71%, Sc 29%; stretches Sc–F"}, {"frequency_cm-1": 501, "symmetry": "B1", "area_percent_of_strongest": "<1", "kinetic_energy_and_motion": "F 68%, Sc 18%; stretches Mg–F and Sc–F"}, {"frequency_cm-1": 502, "symmetry": "A1", "area_percent_of_strongest": 2, "kinetic_energy_and_motion": "F 69%, Sc 29%; stretches Sc–F"}, {"frequency_cm-1": 508, "symmetry": "A2", "area_percent_of_strongest": "<1", "kinetic_energy_and_motion": "F 68%, Sc 31%; stretches Sc–F"}, {"frequency_cm-1": 524, "symmetry": "B1", "area_percent_of_strongest": "<1", "kinetic_energy_and_motion": "F 96%; stretches Mg–F and Sc–F"}, {"frequency_cm-1": 530, "symmetry": "B2", "area_percent_of_strongest": 3, "kinetic_energy_and_motion": "F 99%; stretches Sc–F"}, {"frequency_cm-1": 539, "symmetry": "B1", "area_percent_of_strongest": "<1", "kinetic_energy_and_motion": "F 69%, Mg 24%; stretches Mg–F"}, {"frequency_cm-1": 550, "symmetry": "A1", "area_percent_of_strongest": 100, "kinetic_energy_and_motion": "F 99%; stretches Sc–F and Mg–F"}], "optical_modes_by_where_symmetry_allows_them": {"Raman": "12A2", "Raman and infrared": "19A1 + 15B1 + 17B2"}, "mean_electronic_permittivity": 2.49}, "structure": {"cell": {"a": 7.408, "b": 10.487, "c": 7.779}, "sites": [["Ag", "4c", 0.2431, 0, 0], ["Ag", "4d", 0, 0.2632, 0.2132], ["Mg", "4c", 0.2483, 0, 0.4644], ["Sc", "4d", 0, 0.2482, 0.7166], ["F", "2a", 0, 0, 0.3841], ["F", "2b", 0, 0.5, 0.0402], ["F", "4d", 0, 0.1535, 0.9452], ["F", "4d", 0, 0.349, 0.4921], ["F", "8e", 0.1983, 0.1325, 0.6393], ["F", "8e", 0.1995, 0.3674, 0.7884]], "relaxed_in": "r²SCAN", "starting_structure": "a calculated one from the Materials Cloud three-dimensional crystals database, as copied in the data set Massive Atomic Diversity"}, "ground_state": {"method": "r²SCAN", "program": "dft", "energy_above_hull_meV_per_atom": 8, "magnetic_order": "none"}, "notes_on_the_results": {"notes": ["Its lines under 50 cm⁻¹ aren't counted among the strongest, in the shares or in the efficiencies. They lie close to the laser's own line, and their areas go nearly as the inverse square of an unsure frequency. As calculated, and in percent of the strongest line above 50 cm⁻¹, those areas are 18 at 19, 2 at 24, 18 at 24, under 1 at 28 and 2 at 46 cm⁻¹.", "The line at 87 cm⁻¹ is 85% as strong as the strongest, so a small error could make them change places.", "In the vibration at 550 cm⁻¹, with the largest move of an atom taken as 0.1 Å, the first-order changes of length include 0.00 to +0.09 Å for Mg–F (1.94 to 1.99 Å long, and changing most at 1.98), −0.10 to −0.03 Å for Sc–F (2.00 to 2.04 Å long, and changing most at 2.00) and 0.00 to +0.03 Å for Ag–F (2.35 to 2.68 Å long, and changing most at 2.35).", "For the three strongest lines above 50 cm⁻¹, the sites with at least 15% of the kinetic energy are: F5 (57%) and F6 (35%) in the A1 line at 550 cm⁻¹; F5 (46%) and F6 (24%) in the B2 line at 87 cm⁻¹; F4 (45%) and F3 (36%) in the A1 line at 397 cm⁻¹. An element's sites are numbered in the structure's order.", "With a least direct gap of only 2.60 eV in r²SCAN, the Raman strengths are rough, and in our test a gap of 1.2 eV gave ZnO the wrong strongest line. They grow fast as a gap narrows, so any error in the gap shows in them, and a laser of 2.33 eV that is near the real gap, or above it, gives other strengths, by resonance.", "The lowest frequency is too near zero to tell whether the crystal would distort, since for such a vibration a real one under 20 cm⁻¹ can't be told from an imaginary one.", "The polar mode at 19 cm⁻¹ is so soft that a small error in the forces would move it far.", "Polar modes are given at their transverse frequencies, with only the Raman area that is scattered within about 15 cm⁻¹ of those. Their longitudinal and oblique waves scatter at other frequencies, up to 605 cm⁻¹, and are left out of the lines, the total and the shares."]}, "run_times": {"this_property": ["r²SCAN DFPT Γ-point phonons, permittivity and Born charges with their ground state (22 atoms, 48 k-points, further k-points of its own for the field's response): 93 s on 16 vCPUs (AMD EPYC).", "r²SCAN DFPT Raman tensors and χ⁽²⁾ with their ground state (22 atoms, 3×3×3 k-mesh, further k-points of its own for the field's response): 2.8 min on 16 vCPUs (AMD EPYC).", "Together these used 69 vCPU-minutes."]}}